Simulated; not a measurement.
{"formula": "LaGdO2", "space_group": "R-3m", "property": "relaxed structure and formation energy", "method": {"name": "r²SCAN", "program": "dft", "known_error": "On oxides and halides in our tests, it missed measured formation enthalpies by 0.07 eV per atom and volumes by 1% on average. Its competing phases and elements may have used one too. Put on one zero, their energies agreed within 0.13 meV per atom in nine of ten, but about one magnetic run in fifty ended in another state."}, "notes": ["A learned potential took the relaxation's first steps, and DFT finished it. No distortion of lower symmetry was looked for, except any that an order of spins or orbitals brings, so the crystal may be unstable against one.", "The hull is built from a list of measured and predicted phases of these elements, in the same method. Most of those were relaxed by a learned potential and then loosely by DFT, which in a few left the potential's cell as it was.", "The states at the Fermi level are averaged over about 0.1 eV.", "The formation energy is relative to double hcp La, ferromagnetic hcp Gd and O₂ molecules.", "Our list of phases has no other structure of this formula, so none was compared.", "Without a U, r²SCAN can turn an insulating oxide or halide with moments into a metal.", "r²SCAN can choose the wrong magnetic order in a metal."], "structure": {"cell": {"a": 3.508, "c": 17.949}, "sites": [["La", "3a", 0, 0, 0], ["Gd", "3b", 0, 0, 0.5], ["O", "6c", 0, 0, 0.2347]], "relaxed_in": "r²SCAN", "before_relaxation": {"source": "a calculated one from the Alexandria database", "space_group": "R-3m", "cell": {"a": 3.538, "c": 17.732}, "sites": [["La", "3a", 0, 0, 0], ["Gd", "3b", 0, 0, 0.5], ["O", "6c", 0, 0, 0.2382]]}}, "values": {"formation_energy_eV_per_atom": -3.061, "energy_above_hull_meV_per_atom": 32, "cohesive_energy_eV_per_atom": 6.47, "band_gap_eV": 0.0, "states_at_fermi_level_per_eV_per_atom": 0.27, "unenhanced_sommerfeld_coefficient_mJ_per_K2_per_mol_of_atoms": 0.65, "density_g_per_cm3": 8.55, "volume_Å3_per_atom": 15.94, "magnetic_order": "antiferromagnetic", "kind_of_order_is_decided_in_this_method": true, "net_moment_μB_per_formula_unit": 0.0, "dimensions_of_bonding": 3, "is_polar": false, "nearest_neighbours_Å": {"Gd–O": 2.36, "La–O": 2.69}, "neighbours": {"La": "6 O at 2.69 Å and 6 La at 3.51 Å [LaO₆ octahedron, angles 81 to 99°]", "Gd": "6 O at 2.36 Å [GdO₆ octahedron, angles 84 to 96°]", "O": "3 Gd at 2.36 Å and 3 La at 2.69 Å"}, "shortest_distances_of_other_pairs_Å": {"Gd–Gd": 3.51, "La–Gd": 3.61}, "lowest_mixture_of_other_formulas": [{"formula": "Gd2O3", "space_group": "Ia-3", "share_of_atoms": 0.625, "formation_energy_eV_per_atom": -3.722, "structure_is_from": "the Materials Project"}, {"formula": "La2O3", "space_group": "P-3m1", "share_of_atoms": 0.208, "formation_energy_eV_per_atom": -3.683, "structure_is_from": "the Materials Project"}, {"formula": "La", "share_of_atoms": 0.167}], "energy_above_that_mixture_meV_per_atom": 32}, "notes_on_the_results": {"notes": ["Its electrons could fill whole bands, but these overlap the next by at least 0.80 eV."]}, "run_times": {"relaxation_and_ground_state": ["The learned potential PET-OMat, first guess at the structure, which DFT may not use (4 atoms): 7 s on 4 vCPUs (Intel Xeon).", "r²SCAN single point, 7 runs (spin-polarised): from 5 s (4 atoms, 196 k-points) to 19 s (8 atoms, 256 k-points, light settings) on 4 vCPUs, summing to 81 s.", "r²SCAN single point, 4 runs (spin-polarised): from 9 s (16 atoms, 128 k-points, light settings) to 33 s (8 atoms, 2,000 k-points) on 16 vCPUs (AMD EPYC), summing to 78 s.", "r²SCAN relaxation, 2 runs (4 atoms, spin-polarised, 4 steps): 32 s (4,000 k-points) and 38 s (784 k-points) on 4 vCPUs (AMD EPYC).", "r²SCAN single point with band energies, 3 runs (8 atoms, 2,000 k-points, spin-polarised): from 25 s (bands at 78 k-points) to 36 s (bands at 34 k-points) on 16 vCPUs (AMD EPYC), summing to 89 s.", "Together these used 55 vCPU-minutes."]}}